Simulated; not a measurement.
{"material": "amorphous SiO₂/largely crystalline HfO₂ with an oxide layer of 75% Li and 25% Mo", "family": "dipole layers between amorphous silica and largely crystalline hafnia", "design": {"dopant": "Mo", "codopant": "Li", "share": 75}, "added_cations_1e14_per_cm2": {"Li": 5.44, "Mo": 1.81}, "method": "Learned potentials made this structure. NEP89 quenched the two films, and PET-MAD relaxed them, and then, with every mass set to 25 u, melted the middle of the stack at 5000 K, held it at 3200 K for 4.5 ps, cooled it to 1400 K in 9 ps and then to 100 K, and relaxed it. r²SCAN at 500 eV (PAW, Γ point, dipole correction) then relaxed it for up to 12 steps, towards 0.12 eV/Å. Atoms tagged 0 stayed where the potentials put them, and those tagged 2 moved as one body. The undoped stacks' and crystalline oxides' values were calculated beforehand in the DFT code, with the same PAW files. A threshold shift is the vacuum step of a blank, which is the same stack with a layer of HfO₂, less this stack's.", "check_against_measurements": "This method missed its check: for six elements, differences between mean shifts were 0.32 V off, where 0.25 was allowed and predicting no change gives 0.44. That supports a large change's direction, and not its size. The other quantities are unchecked. No measured shift was compared for Li. No measured shift was compared for Mo.", "limits": "There is no silicon channel, gate metal or fixed charge, and the layer was put at the interface by hand. The potentials have no explicit long-range electrostatics. PET-MAD's energies favour large dipoles more than r²SCAN's do, so it probably exaggerates differences between layers. The slab's free faces can set its gap. The melt's height is fixed by an assumed volume for each oxide, which the added thickness mostly repeats.", "note": "This is one small glass. Its step scatters from glass to glass by 0.6 to 1.2 V, depending on the layer, so only the mean of many is a prediction. A state's shares are as the DFT code divides it among the atoms, and another division would give other shares.", "zero_of_the_shifts": "The blank only adds HfO₂ to HfO₂, which should shift nothing, yet its vacuum step lies 0.26 ± 0.05 V from that of the stack with no layer, for an unknown cause. So the zero of these shifts is unsure by about that much, and those from the blank were mostly more negative than the measured ones.", "threshold_shift_of_all_cells_V": {"mean": -0.818, "standard_error": 0.082, "cells": 128, "mean_from_the_stack_with_no_layer": -0.553}, "r2SCAN": {"vacuum_step_hafnia_less_silica_eV": 0.072, "slab_gap_eV": 3.011, "highest_filled_state_shares": {"O": 0.95, "Si": 0.0, "Hf": 0.05, "Li": 0.0, "Mo": 0.0}, "lowest_empty_state_shares": {"O": 0.37, "Si": 0.01, "Hf": 0.03, "Li": 0.02, "Mo": 0.58}, "threshold_shift_V": -1.913, "largest_force_left_eV_per_angstrom": 0.117, "dopants": {"Li": {"effective_coordination_number": 3.27, "oxygen_bond_angstrom": 1.953, "share_of_its_oxygens_on_Si": 0.38, "share_of_its_oxygens_on_Hf": 0.52}, "Mo": {"effective_coordination_number": 3.96, "oxygen_bond_angstrom": 1.783, "share_of_its_oxygens_on_Si": 0.33, "share_of_its_oxygens_on_Hf": 0.22}}, "Si_O_Si_bridges": 46, "oxygens_on_one_Si": 5, "O_O_bonds": 0}, "structure_from_the_learned_potentials": {"cell_angstrom": [10.5, 10.5, 28.0], "elements": "O Si O Si O O Si Si O Si O Si O O O O Si O O O O Si Si O O O Si O O O O O Si O O O O Si O O O O Si O O Si Si Si O O O Si O O Si O O O O O O Si Si O O O O O Si Si Si Si O Hf O O Hf O O O Hf Hf O O O Hf O Hf O Hf O O Hf O O O O Hf O O O O O Hf Hf O O Hf Hf O O Hf Hf O Hf O O Hf O O O O O O O O Hf O Hf O Hf O O O O O O Hf O O O Hf Hf Hf O Li O O Mo Li O Li Li Li O Li Mo O O O O", "tags": "00111000011111000101011110011001010101110110101111110011011000000000001111222222211212111121222212111111212122222222212111122221112212121111211111111111111111111", "positions_angstrom": [[10.264, 2.8, 5.332], [2.263, 7.018, 6.877], [2.73, 7.284, 13.835], [7.382, 0.241, 12.053], [2.014, 5.343, 10.502], [3.798, 2.827, 8.122], [10.419, 5.594, 7.372], [8.931, 3.667, 5.841], [3.517, 6.931, 5.874], [3.732, 7.025, 12.593], [5.141, 1.609, 9.929], [4.003, 2.734, 9.72], [8.061, 4.1, 10.919], [4.698, 9.649, 10.538], [2.628, 7.058, 8.457], [5.298, 7.05, 7.698], [6.586, 6.3, 8.29], [8.444, 9.793, 12.789], [7.691, 7.498, 8.355], [8.797, 6.623, 10.547], [1.378, 5.684, 6.694], [1.498, 10.385, 12.438], [4.631, 9.62, 12.167], [9.467, 2.299, 9.857], [0.998, 10.471, 10.848], [4.754, 1.205, 6.18], [3.985, 2.627, 6.517], [7.152, 10.464, 10.453], [1.254, 1.322, 13.081], [5.816, 10.239, 8.151], [1.142, 0.468, 5.963], [3.115, 10.097, 12.586], [9.658, 3.0, 8.403], [4.932, 8.143, 12.779], [2.437, 2.69, 5.969], [2.217, 3.715, 12.769], [10.167, 6.987, 8.149], [7.571, 5.627, 10.967], [4.427, 4.06, 10.551], [5.855, 0.102, 12.712], [7.506, 3.908, 5.055], [1.009, 7.885, 10.262], [5.713, 0.107, 9.721], [3.308, 9.922, 7.273], [10.167, 3.224, 12.274], [5.055, 7.336, 6.11], [0.514, 9.336, 9.778], [9.044, 7.538, 9.219], [6.436, 5.806, 9.821], [7.981, 1.76, 12.104], [9.428, 9.066, 9.606], [2.986, 4.33, 11.388], [1.452, 8.335, 6.369], [1.031, 9.946, 8.369], [2.26, 6.88, 10.029], [2.547, 2.674, 10.461], [5.306, 8.948, 5.887], [3.319, 7.463, 11.075], [3.88, 5.405, 12.486], [5.923, 6.235, 5.245], [10.247, 4.506, 8.555], [1.723, 9.815, 6.948], [6.281, 4.722, 5.816], [6.855, 5.044, 7.306], [4.933, 3.802, 5.888], [8.547, 2.899, 7.224], [9.44, 5.187, 6.151], [0.447, 2.175, 7.818], [0.943, 2.064, 6.248], [4.836, 10.209, 6.845], [0.898, 2.879, 13.305], [8.919, 2.823, 11.345], [0.632, 7.796, 18.52], [9.27, 1.282, 18.749], [0.644, 6.428, 22.882], [0.638, 8.869, 22.943], [9.393, 2.481, 22.52], [2.389, 6.477, 20.923], [4.139, 6.426, 22.88], [2.39, 1.229, 20.939], [2.389, 7.723, 22.512], [2.817, 6.075, 15.509], [7.928, 7.782, 18.584], [9.39, 9.202, 21.13], [7.511, 0.032, 19.234], [5.892, 2.481, 22.521], [4.22, 0.007, 19.278], [5.886, 1.445, 18.775], [5.887, 5.24, 17.407], [2.32, 6.68, 18.805], [5.887, 6.481, 20.922], [7.59, 2.577, 19.006], [0.642, 5.064, 21.405], [2.39, 3.947, 21.123], [7.641, 8.869, 22.945], [0.641, 3.626, 22.939], [9.226, 10.409, 17.359], [9.39, 7.725, 22.513], [5.968, 2.785, 17.083], [5.834, 8.057, 17.261], [7.675, 5.297, 19.244], [4.176, 5.307, 19.258], [0.66, 5.326, 19.351], [9.584, 6.564, 18.823], [4.14, 10.316, 21.421], [9.533, 2.853, 17.439], [9.393, 6.477, 20.926], [0.642, 3.976, 16.678], [7.642, 10.317, 21.423], [5.892, 3.952, 21.126], [7.642, 1.184, 22.898], [2.391, 2.479, 22.521], [0.64, 10.316, 21.422], [9.394, 3.947, 21.121], [7.644, 5.063, 21.402], [0.644, 1.182, 22.898], [4.138, 8.868, 22.941], [7.69, 4.065, 17.583], [4.142, 1.182, 22.896], [7.929, 9.158, 15.364], [1.942, 2.713, 17.558], [4.079, 7.825, 19.141], [2.37, 5.213, 17.447], [5.892, 9.206, 21.133], [7.644, 3.626, 22.936], [5.891, 1.233, 20.939], [5.89, 7.724, 22.512], [4.148, 2.501, 18.921], [7.502, 9.36, 17.402], [7.041, 5.855, 12.484], [4.14, 5.063, 21.404], [2.389, 9.202, 21.13], [5.279, 6.143, 14.762], [9.391, 1.228, 20.94], [7.714, 4.73, 15.316], [7.639, 6.429, 22.876], [9.418, 5.372, 17.194], [2.452, 1.204, 18.729], [0.612, 0.48, 19.262], [0.554, 3.107, 14.847], [4.14, 3.624, 22.937], [4.179, 4.021, 17.585], [4.148, 9.16, 17.651], [5.908, 6.679, 18.782], [2.545, 10.342, 17.278], [5.897, 1.521, 15.742], [5.743, 3.52, 13.82], [0.604, 9.302, 13.196], [9.341, 8.822, 14.264], [0.57, 9.472, 17.426], [3.658, 4.228, 15.617], [3.841, 3.744, 13.875], [9.595, 5.993, 15.334], [1.689, 8.652, 14.618], [0.941, 5.619, 15.402], [1.122, 1.679, 9.824], [6.46, 5.072, 14.099], [2.978, 7.634, 16.807], [5.805, 0.114, 17.145], [0.03, 8.77, 15.573], [9.128, 7.167, 13.891]]}, "structure_after_r2SCAN": {"cell_angstrom": [10.5, 10.5, 28.0], "elements": "O Si O Si O O Si Si O Si O Si O O O O Si O O O O Si Si O O O Si O O O O O Si O O O O Si O O O O Si O O Si Si Si O O O Si O O Si O O O O O O Si Si O O O O O Si Si Si Si O Hf O O Hf O O O Hf Hf O O O Hf O Hf O Hf O O Hf O O O O Hf O O O O O Hf Hf O O Hf Hf O O Hf Hf O Hf O O Hf O O O O O O O O Hf O Hf O Hf O O O O O O Hf O O O Hf Hf Hf O Li O O Mo Li O Li Li Li O Li Mo O O O O", "tags": "00111000011111000101011110011001010101110110101111110011011000000000001111222222211212111121222212111111212122222222212111122221112212121111211111111111111111111", "positions_angstrom": [[10.264, 2.8, 5.332], [2.263, 7.018, 6.877], [2.758, 7.405, 13.687], [7.471, 0.278, 11.996], [2.003, 5.382, 10.497], [3.798, 2.827, 8.122], [10.419, 5.594, 7.372], [8.931, 3.667, 5.841], [3.517, 6.931, 5.874], [3.792, 7.092, 12.502], [5.193, 1.672, 9.911], [4.026, 2.767, 9.716], [8.096, 4.131, 10.884], [4.756, 9.712, 10.516], [2.628, 7.058, 8.457], [5.298, 7.05, 7.698], [6.586, 6.3, 8.29], [8.586, 9.84, 12.637], [7.691, 7.498, 8.355], [8.82, 6.645, 10.527], [1.378, 5.684, 6.694], [1.589, 10.443, 12.424], [4.714, 9.678, 12.14], [9.471, 2.295, 9.849], [1.052, 10.498, 10.838], [4.754, 1.205, 6.18], [3.985, 2.627, 6.517], [7.215, 10.541, 10.394], [1.331, 1.389, 13.032], [5.816, 10.239, 8.151], [1.142, 0.468, 5.963], [3.21, 10.183, 12.552], [9.658, 3.0, 8.403], [5.008, 8.185, 12.7], [2.437, 2.69, 5.969], [2.248, 3.774, 12.73], [10.167, 6.987, 8.149], [7.601, 5.651, 10.934], [4.429, 4.123, 10.502], [5.956, 0.134, 12.676], [7.506, 3.908, 5.055], [1.03, 7.912, 10.278], [5.76, 0.171, 9.702], [3.308, 9.922, 7.273], [10.217, 3.266, 12.213], [5.055, 7.336, 6.11], [0.53, 9.359, 9.793], [9.052, 7.562, 9.207], [6.445, 5.808, 9.812], [8.009, 1.816, 12.102], [9.445, 9.083, 9.598], [3.002, 4.386, 11.359], [1.452, 8.335, 6.369], [1.031, 9.946, 8.369], [2.27, 6.907, 10.022], [2.577, 2.696, 10.455], [5.306, 8.948, 5.887], [3.406, 7.494, 10.972], [3.906, 5.463, 12.439], [5.923, 6.235, 5.245], [10.247, 4.506, 8.555], [1.723, 9.815, 6.948], [6.281, 4.722, 5.816], [6.855, 5.044, 7.306], [4.933, 3.802, 5.888], [8.547, 2.899, 7.224], [9.44, 5.187, 6.151], [0.447, 2.175, 7.818], [0.943, 2.064, 6.248], [4.836, 10.209, 6.845], [0.934, 2.932, 13.262], [8.948, 2.859, 11.328], [0.709, 7.941, 18.322], [9.337, 1.401, 18.517], [0.718, 6.565, 22.636], [0.713, 9.007, 22.697], [9.468, 2.619, 22.275], [2.464, 6.614, 20.677], [4.214, 6.564, 22.634], [2.465, 1.367, 20.693], [2.464, 7.86, 22.266], [2.897, 6.128, 15.306], [7.997, 7.918, 18.346], [9.464, 9.339, 20.884], [7.585, 0.148, 18.986], [5.967, 2.619, 22.275], [4.297, 0.12, 19.024], [5.959, 1.557, 18.538], [5.965, 5.368, 17.189], [2.391, 6.837, 18.575], [5.962, 6.618, 20.676], [7.653, 2.696, 18.807], [0.717, 5.202, 21.159], [2.465, 4.085, 20.878], [7.716, 9.007, 22.699], [0.716, 3.764, 22.694], [9.263, 10.586, 17.07], [9.465, 7.863, 22.268], [6.052, 2.913, 16.877], [5.9, 8.183, 17.026], [7.753, 5.441, 19.018], [4.261, 5.447, 19.033], [0.724, 5.436, 19.077], [9.653, 6.714, 18.59], [4.215, 10.454, 21.175], [9.601, 3.004, 17.284], [9.468, 6.615, 20.68], [0.706, 4.141, 16.574], [7.716, 10.455, 21.178], [5.967, 4.09, 20.88], [7.717, 1.322, 22.652], [2.466, 2.617, 22.275], [0.715, 10.454, 21.176], [9.469, 4.085, 20.876], [7.719, 5.201, 21.157], [0.719, 1.32, 22.652], [4.213, 9.005, 22.696], [7.767, 4.18, 17.403], [4.217, 1.319, 22.651], [7.963, 9.184, 15.146], [1.978, 2.854, 17.43], [4.137, 7.965, 18.884], [2.48, 5.354, 17.24], [5.966, 9.343, 20.888], [7.719, 3.764, 22.69], [5.966, 1.371, 20.693], [5.965, 7.861, 22.266], [4.222, 2.609, 18.699], [7.561, 9.488, 17.168], [7.054, 5.918, 12.426], [4.215, 5.201, 21.158], [2.464, 9.34, 20.884], [5.27, 6.201, 14.639], [9.466, 1.366, 20.694], [7.768, 4.801, 15.139], [7.714, 6.567, 22.63], [9.471, 5.513, 16.964], [2.52, 1.309, 18.498], [0.677, 0.559, 19.005], [0.555, 3.162, 14.783], [4.215, 3.762, 22.691], [4.268, 4.134, 17.405], [4.215, 9.285, 17.384], [5.984, 6.816, 18.546], [2.619, 10.488, 17.007], [5.939, 1.657, 15.53], [5.772, 3.542, 13.707], [0.723, 9.36, 13.196], [9.429, 8.835, 14.145], [0.618, 9.64, 17.276], [3.698, 4.259, 15.452], [3.882, 3.691, 13.776], [9.662, 5.991, 15.077], [1.788, 8.728, 14.702], [1.022, 5.676, 15.187], [1.147, 1.708, 9.84], [6.451, 5.11, 13.999], [3.025, 7.769, 16.53], [5.877, 0.243, 16.884], [0.044, 8.736, 15.508], [9.228, 7.198, 13.688]]}, "run_times": ["melt and quench of 2 cells with the learned potential PET-MAD, 64 runs (161 atoms): 2,026 to 5,312 s each on 4 vCPUs (AMD EPYC, Intel Xeon).", "r²SCAN relaxation, 128 runs (161 atoms): 101 to 1,311 s each on 16 vCPUs (AMD EPYC, Intel Xeon).", "HSE06 single point, 4 runs (161 atoms): 416 to 1,036 s each on 16 vCPUs (AMD EPYC, Intel Xeon)."]}